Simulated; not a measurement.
{"formula": "Yb5Sn3", "space_group": "P6_3/mcm", "property": "Bader charges", "method": {"name": "r²SCAN, with Bader's analysis of the density", "program": "our DFT code", "known_error": "In our tests on over 100 crystals, our DFT code's and VASP's mean charges of an element differed by 0.01 e in the median, and by about 0.3 e at most, in perchlorates, where our DFT code's match a calculation with all the electrons."}, "notes": ["A Bader charge is not an oxidation state: in a salt it's usually smaller, and in an alloy it also counts how the atoms share the space.", "Our own script averages the atoms' charges, and gives any maximum of the density on a bond between two like atoms of a non-metal or metalloid to those atoms.", "The values leave out spin–orbit coupling.", "The remaining notes are on the crystal's structure and ground state.", "r²SCAN binds trivalent Yb too weakly, by about 0.6 eV for each Yb atom beyond its usual error, and divalent YbCl₂ by 0.4, in our tests against measurement. It also puts Yb's filled 4f levels too high, which narrows the gap of a compound of divalent Yb or closes it."], "caution": "Some of these results are doubtful; see the notes after them.", "values": {"mean_charges_e": null}, "structure": {"cell": {"a": 9.1, "c": 6.723}, "sites": [["Yb", "4d", "1/3", "2/3", 0], ["Yb", "6g", 0.2756, 0, 0.25], ["Sn", "6g", 0.6225, 0, 0.25]], "relaxed_in": "r²SCAN", "starting_structure": "a calculated one from the Materials Project"}, "ground_state": {"method": "r²SCAN", "program": "our DFT code", "energy_above_hull_meV_per_atom": 10, "magnetic_order": "ferrimagnetic", "kind_of_order_is_decided_in_this_method": false}, "notes_on_the_results": {"notes": ["A run for this analysis departs from the ground state's: a moment differs by 0.55 μB. So one of the two isn't converged, or they are in different states. For that reason its figures, which follow, don't count as the crystal's values.", "Bader charges, in e, as each element's mean: Yb +1.29 and Sn −2.15.", "The atoms' regions have mean volumes, in Å³, of: Yb 20.3 and Sn 46.5.", "The remaining notes are on the crystal's structure and ground state.", "The magnetic order is undecided, since the lowest states are too close to rank with confidence. DFT often gives a metal weak moments that the real one lacks, so this one's may not be real.", "Spin–orbit coupling takes the ground state's density of states at the Fermi level from 2.57 to 5.51 per eV per atom. So large a change may come from a sharp peak, and is then unreliable.", "Spin–orbit coupling takes the ground state's largest spin moment from 0.27 to 0.18 μB."]}, "run_times": {"this_property": ["Our DFT code, r²SCAN single point with Bader charges, with its SCF unconverged (16 atoms, 288 k-points, spin-polarised): 87 min on 16 vCPUs (Intel Xeon).", "Our DFT code, r²SCAN single point with Bader charges (16 atoms, 288 k-points, spin-polarised): 3.0 h on 32 vCPUs (Intel Xeon).", "Together these used 118 vCPU-hours."]}}